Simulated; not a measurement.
{"formula": "MnNi", "space_group": "Pm-3m", "property": "relaxed structure and formation energy", "method": {"name": "r²SCAN", "program": "dft", "known_error": "On magnetic metals in our tests, it missed measured formation enthalpies by 0.08 eV per atom and volumes by 2% on average. Its competing phases and elements may have used any of our builds. Put on one zero, their energies agreed within 0.13 meV per atom in nine of ten, but about one magnetic run in fifty ended in another state."}, "notes": ["A learned potential took the relaxation's first steps, and DFT finished it. No distortion of lower symmetry was looked for, except any that an order of spins or orbitals brings, so the crystal may be unstable against one.", "The hull is built from a list of measured and predicted phases of these elements, in the same method. Most of those were relaxed by a learned potential and then loosely by DFT, which in a few left the potential's cell as it was.", "In our tests the cohesive energies of 22 transition metals missed by 0.4 eV per atom on average, and a compound carries its elements' errors in proportion.", "The states at the Fermi level are averaged over about 0.1 eV.", "The formation energy is relative to antiferromagnetic δ-Mn (lower in r²SCAN than its usual form) and ferromagnetic fcc Ni.", "Our list of phases has no other structure of this formula, so none was compared.", "r²SCAN can give a metal moments that are too large, or that the real one lacks, and can choose the wrong order.", "r²SCAN's large moments on Mn made several metals' volumes over 5% too large in our tests."], "caution": "Some of these results are doubtful; see the notes after them.", "values": {"formation_energy_eV_per_atom": -0.292, "energy_above_hull_meV_per_atom": 0, "cohesive_energy_eV_per_atom": 4.23, "band_gap_eV": 0.0, "states_at_fermi_level_per_eV_per_atom": 0.51, "unenhanced_sommerfeld_coefficient_mJ_per_K2_per_mol_of_atoms": 1.2, "density_g_per_cm3": 7.57, "volume_Å3_per_atom": 12.46, "magnetic_order": "ferromagnetic", "kind_of_order_is_decided_in_this_method": true, "net_moment_μB_per_formula_unit": 4.8, "dimensions_of_bonding": 3, "is_polar": false, "nearest_neighbours_Å": {"Mn–Ni": 2.53}, "neighbours": {"Mn": "8 Ni at 2.53 Å and 6 Mn at 2.92 Å", "Ni": "8 Mn at 2.53 Å and 6 Ni at 2.92 Å"}, "lowest_mixture_of_other_formulas": [{"formula": "Mn3Ni2", "space_group": "P4/mmm", "share_of_atoms": 0.714, "formation_energy_eV_per_atom": -0.235, "structure_is_by_analogy": true}, {"formula": "MnNi3", "space_group": "Pm-3m", "share_of_atoms": 0.286, "formation_energy_eV_per_atom": -0.203, "structure_is_from": "the Materials Project"}], "energy_above_that_mixture_meV_per_atom": -66}, "measured": ["Measured on NiMn (L1_0, P4/mmm): Sommerfeld coefficient 0.31 mJ/(K²·mol of atoms) (low-temperature specific heat).", "Measured on NiMn (L1_0, P4/mmm): band gap 0 eV (a metal, no gap).", "Measured: volume 13.23 Å³/atom (diffraction)."], "structure": {"cell": {"a": 2.921}, "sites": [["Mn", "1a", 0, 0, 0], ["Ni", "1b", 0.5, 0.5, 0.5]], "relaxed_in": "r²SCAN", "before_relaxation": {"source": "a calculated one from the Alexandria database", "space_group": "Pmma", "cell": {"a": 4.007, "b": 2.433, "c": 4.398}, "sites": [["Mn", "2e", 0.25, 0, 0.15], ["Ni", "2f", 0.25, 0.5, 0.6545]]}}, "notes_on_the_results": {"notes": ["The crystal's relaxation moved far from the starting structure.", "The crystal's relaxation began in space group Pmma with 4 atoms in the primitive cell, and ended within 0.03 Å of the higher symmetry of space group Pm-3m.", "The relaxed crystal is itself among the listed phases, one from the Materials Project, and the Materials Project or the COD lists a sample in that entry's space group, which needn't be the relaxed crystal's."]}, "run_times": {"relaxation_and_ground_state": ["The learned potential PET-OMat, first guess at the structure, which DFT may not use (4 atoms): 9 s on 4 vCPUs (Intel Xeon).", "r²SCAN single point, 17 runs (spin-polarised): from 11 s (4 atoms, 224 k-points) to 47 s (2 atoms, 8,192 k-points) on 4 vCPUs (Intel Xeon), summing to 7.4 min.", "r²SCAN single point, 5 runs (spin-polarised, light settings): from 12 s (8 atoms, 448 k-points) to 27 s (16 atoms, 240 k-points) on 16 vCPUs (Intel Xeon), summing to 93 s.", "r²SCAN relaxation, 9 runs (spin-polarised): from 7 s (4 atoms, 756 k-points, 7 steps) to 60 s (8 atoms, 945 k-points, 6 steps) on 16 vCPUs, summing to 5.2 min.", "r²SCAN single point with band energies (2 atoms, 8,192 k-points, bands at 1,148 k-points, spin-polarised): 21 s on 16 vCPUs (Intel Xeon).", "r²SCAN single point with band energies, 3 runs (2 atoms, 8,192 k-points, spin-polarised): from 44 s (bands at 17 k-points) to 53 s (bands at 32 k-points) on 4 vCPUs (Intel Xeon), summing to 2.4 min.", "Together these used 2.6 vCPU-hours."]}}